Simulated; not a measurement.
{"formula": "PdPt3S4", "space_group": "P4_2/m", "property": "elastic stiffness", "method": {"name": "r²SCAN, from the stresses under strains of about 1% with the atoms relaxed, at 0 K", "program": "dft", "known_error": "In our tests of r²SCAN on semiconductors and insulators without moments, the bulk modulus was typically 6% from the measured one (167 crystals), and the shear modulus 4%, mostly too high (57)."}, "notes": ["The constants are the independent ones, in Voigt's notation, with x along a and y in the plane of a and b.", "The first three moduli are a polycrystal's, as Hill's means of Reuss's and Voigt's bounds, and they give the sound speeds and the Debye temperature. The hydrostatic bulk modulus is a single crystal's, in the limit of zero pressure. The minimum conductivity is Cahill's estimate of what vibrations alone would carry in the same solid fully disordered, at high temperature, and isn't the crystal's.", "An elastically stable crystal can still have unstable vibrations.", "The values leave out spin–orbit coupling.", "The remaining notes are on the crystal's structure and ground state.", "With spin–orbit coupling a gap in r²SCAN is usually too narrow, so it needn't be nearer the real one than the gap without."], "caution": "The crystal's structure or ground state is in some doubt; see the notes after the results.", "structure": {"cell": {"a": 6.442, "c": 6.615}, "sites": [["Pd", "2c", 0, 0.5, 0], ["Pt", "2e", 0, 0, 0.25], ["Pt", "4j", 0.4724, 0.2565, 0], ["S", "8k", 0.1958, 0.3055, 0.2279]], "relaxed_in": "r²SCAN", "starting_structure": "a calculated one, made by putting other elements into a structure from the Materials Project or the Crystallography Open Database and relaxing it with the learned potential PET-OMat"}, "values": {"bulk_modulus_GPa": 155, "shear_modulus_GPa": 50.2, "young_modulus_GPa": 136, "poisson_ratio": 0.35, "elastically_stable": true, "elastic_constants_GPa": {"C11": 229, "C12": 117, "C13": 113, "C33": 256, "C44": 41.0, "C66": 56.7, "C16": -20.2}, "density_g_per_cm3": 9.92, "hydrostatic_bulk_modulus_GPa": 155, "bulk_modulus_bounds_GPa": [155, 155], "shear_modulus_bounds_GPa": [48.0, 52.5], "universal_anisotropy_index": 0.47, "bulk_over_shear_modulus": 3.09, "young_moduli_along_x_y_z_GPa": [140, 140, 183], "linear_compressibilities_along_x_y_z_per_TPa": [2.27, 2.27, 1.9], "longitudinal_sound_speed_km_per_s": 4.73, "transverse_sound_speed_km_per_s": 2.25, "mean_sound_speed_km_per_s": 2.53, "debye_temperature_K": 292, "minimum_lattice_thermal_conductivity_W_per_m_K": 0.77}, "ground_state": {"method": "r²SCAN", "program": "dft", "energy_above_hull_meV_per_atom": 23, "magnetic_order": "none"}, "notes_on_the_results": {"notes": ["The remaining notes are on the crystal's structure and ground state.", "In r²SCAN, a gap as narrow as this crystal's is often half the real one, or less."]}, "run_times": {"this_property": ["r²SCAN relaxation in a fixed cell for the elastic constants, 4 runs (16 atoms, 1,210 k-points): from 2.4 min to 8.9 min (both of those: 4 steps) on 16 vCPUs, summing to 18 min."]}}